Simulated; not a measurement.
{"formula": "Au3Zn5", "space_group": "Cmmm", "property": "optical response and colour of a metal", "method": {"name": "r²SCAN", "program": "dft", "known_error": "In our tests on 21 metals, its reflectance near 633 nm missed the measured one by 4 percentage points in the median, but by 19 to 28 in copper, TiN and AuAl₂, and in an earlier test by 38 in VN."}, "notes": ["The spectrum is that of independent particles, without local fields or spin–orbit coupling. The free electrons' damping isn't calculated, but taken as 0.1 eV. The transitions between bands are smeared by 0.1 eV, and their lifetimes, which would smooth peaks and dips, are left out.", "A reflectance is a flat surface's at normal incidence, and the colour is that of its mirror reflection in daylight. They and ε are means over polarisations. The film is free-standing and has that mean ε, and the sunlight is AM1.5G. The sphere is far smaller than the wavelength, and a value for a range is a mean over photon energy.", "r²SCAN puts the filled d bands of Au too high, so any transitions from them begin too low, in a true metal by some tenths of an eV.", "The lowest plasmon is taken as the first energy at which ε₁ rises through zero with an ε₂ under 2, or under 5 if that zero is sharp. The strongest peak of energy loss can lie far higher. Over 8 eV ε₁ often grazes zero, so the plasmon can be many eV wide, and another zero could have counted. Its energy hasn't been tested against measurement."], "structure": {"cell": {"a": 7.338, "b": 8.195, "c": 4.077}, "sites": [["Au", "2a", 0, 0, 0], ["Au", "4j", 0, 0.2725, 0.5], ["Zn", "2b", 0.5, 0, 0], ["Zn", "4e", 0.25, 0.25, 0], ["Zn", "4h", 0.2359, 0, 0.5]], "relaxed_in": "r²SCAN", "starting_structure": "a calculated one from the Alexandria database"}, "values": {"unscreened_plasma_energy_of_free_electrons_eV": 8.72, "least_unscreened_plasma_energy_over_polarisations_eV": 8.25, "polarisation_of_plasmon_and_onset": "none, as they are those of the mean ε", "lowest_plasmon_eV": 10.84, "interband_onset_eV": null, "reflectance_percent": {"450 nm": 74, "550 nm": 79, "633 nm": 80, "650 nm": 81}, "permittivity_at_633_nm": {"ε1": -23, "ε2": 16}, "interband_ε2": {"0.5 eV": 69, "0.75 eV": 37, "1 eV": 27, "1.25 eV": 26, "1.5 eV": 22, "2 eV": 15, "3 eV": 7.8, "5 eV": 3.4}, "plasmonic_quality_−ε1/ε2_at_633_nm": 1.4, "colour_CIELAB": {"L*": 91, "a*": -1, "b*": 4, "C*": 4}, "sunlight_absorbed_by_an_opaque_piece_percent": 17, "daylight_through_a_10_nm_film_percent": 22, "width_of_hyperbolic_range_eV": 0.0, "absorption_of_a_small_sphere_in_water_um2_per_um3": {"400 to 700 nm": 13, "700 to 1350 nm": 1.9}, "mean_interband_ε2_from_800_to_2500_nm": 33}, "ground_state": {"method": "r²SCAN", "program": "dft", "energy_above_hull_meV_per_atom": 35, "magnetic_order": "none"}, "notes_on_the_results": {"notes": ["The free electrons' plasma energy is 8.72 eV (9.1 along a, 8.3 along b and 8.7 along c). With the transitions between bands, the lowest plasmon lies at 10.84 eV, where the mean ε₁ rises through zero and ε₂, with the free electrons' part, is 2.0.", "The mean ε₂ of the transitions between bands is already over 1 at 0.3 eV, the lowest energy that is looked at, so no onset is given. A clear window, in which it stays under 1 just above the plasmon, is looked for only where the plasmon lies under 5 eV.", "At 633 nm, depending on the polarisation, it reflects 81% along a, 79% along b and 80% along c, a contrast of 2 points.", "The absorption of a small sphere of it in water has no strong, clear peak between 0.5 and 5 eV, but rises to 140 μm² per μm³ by 5 eV. The sphere's plasmon needs ε₁ near −3.5 and a small ε₂.", "The remaining notes are on the crystal's structure and ground state.", "Another structure of this formula, one built by analogy with a form of Au₃Cd₅, in space group I4/mcm, lies 11 meV per atom below the crystal."]}, "run_times": {"this_property": ["r²SCAN single point with independent-particle optics (8 atoms, 512 k-points, 98 bands, k·p interpolation between the k-points): 1.8 min on 4 vCPUs (Intel Xeon)."]}}